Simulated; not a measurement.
{"formula": "PdCuGa6", "space_group": "C2/m", "property": "plasma frequency and Fermi velocity", "method": {"name": "r²SCAN", "program": "The DFT code and BoltzTraP2 26.3.1", "known_error": "In our tests on 28 metals, its plasma frequencies missed the measured ones by 13% in the median and were mostly too high, most of all in the magnets Fe and FeSn, at 1.7 and 2.6 times the measured."}, "notes": ["BoltzTraP2 interpolated the bands from 1177 irreducible k-points. The sums over the Fermi surface are at 300 K, without spin–orbit coupling. The plasma frequency is Drude's, unscreened. All electrons are taken to have one mean free path λ, which isn't calculated. Correlations that make electrons heavier are left out."], "structure": {"cell": {"a": 4.333, "b": 11.616, "c": 5.353, "beta": 89.69}, "sites": [["Pd", "2a", 0, 0, 0], ["Cu", "2c", 0, 0, 0.5], ["Ga", "4i", 0.4971, 0, 0.7452], ["Ga", "8j", 0.095, 0.1934, 0.252]], "relaxed_in": "r²SCAN", "starting_structure": "a calculated one from the Alexandria database"}, "values": {"plasma_frequency_eV": 6.51, "rms_fermi_velocity_1e5_m_per_s": 9.25, "resistivity_times_mean_free_path_1e-16_ohm_m2": 11.3, "lowest_plasma_frequency_eV": 5.78, "highest_plasma_frequency_eV": 7.21, "resistivity_times_mean_free_path_along_best_axis_1e-16_ohm_m2": 9.56, "resistivity_times_mean_free_path_along_worst_axis_1e-16_ohm_m2": 13.8}, "ground_state": {"method": "r²SCAN", "program": "dft", "energy_above_hull_meV_per_atom": 57, "magnetic_order": "none"}, "notes_on_the_results": {"notes": ["The plasma frequency is 7.21 eV at 14° from c, 6.46 at 14° from the normal to the bc plane and 5.78 along b, with a root mean square of 6.51. On their own k-mesh, these sums have 0.32 states per eV and atom at the Fermi level.", "The resistivity times λ is 9.56 × 10⁻¹⁶ Ω m² at 15° from c, 11.4 at 15° from the normal to the bc plane and 13.8 along b, with a harmonic mean of 11.3."]}, "run_times": {"this_property": ["r²SCAN single point with band energies, 5 runs (8 atoms, 320 k-points): from 11 s (bands at 184 k-points) to 18 s (bands at 1,177 k-points) on 16 vCPUs (AMD EPYC), summing to 67 s.", "BoltzTraP2, band interpolation and Boltzmann transport, 3 runs (8 atoms, 6 bands): from 11 s (184 irreducible k-points) to 16 s (1,177 irreducible k-points) on 4 vCPUs, summing to 43 s.", "Together these used 21 vCPU-minutes."]}}